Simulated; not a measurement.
{"formula": "C5H11CuNO7S", "space_group": "P2_1", "property": "orbital make-up of the electronic states", "method": {"name": "r²SCAN+rVV10, with Löwdin's projections of the states", "program": "our DFT code", "known_error": "In our tests on 61 crystals, our DFT code and VASP agreed within 0.05 eV on a centre and 1 point on a share nine times in ten, but another choice of orbitals often changes a share by 10 to 60% of itself, and typically moves a centre by 0.1 eV, or by 0.3 for an early metal's d and 0.7 for a metal's p."}, "notes": ["Our DFT code projects the states on free atoms' orbitals, made orthogonal by Löwdin's method, and our own script averages over energy, so counts and shares are approximate.", "A shell's centre is the mean energy of the middle 80% of its filled states, over all its element's atoms, and its marks are the means around their 10% and 90% points. Its count includes its share of the bonds, so a formally empty shell has one too.", "What a shell has below the lowest energy that is counted, as in the 2s bands of N, O and F, is left out, so its count can be short.", "Energies are from the valence-band top, and states are counted down to −12 eV. A shell may have gaps between its marks, so its centre is a mean and needn't be a level. Weight in a distant band can pull a mark far out, and the centre too.", "The shares of the highest filled and the lowest empty state are means over any states that are degenerate with them. Those within 0.3 eV can differ, since a flatter band nearby can outweigh that state.", "The rest of the states lies in shells that aren't named, such as most elements' outer s, or in no orbital, as between the atoms. Most metals' empty p shells aren't projected on, so their neighbours' counts and shares take in part of that weight.", "The remaining notes are on the crystal's structure and ground state.", "r²SCAN binds monovalent Cu in oxides too weakly against divalent Cu and the metal, by about 0.1 eV for each Cu atom in our test against measurement. So it makes Cu₂O unstable against CuO and Cu, though the real one is stable.", "Without a U, the gap in r²SCAN+rVV10 of a compound with moments on an open d shell can be several times too narrow.", "r²SCAN+rVV10 can choose the wrong magnetic order, or give one to a crystal that really has none."], "structure": {"cell": {"a": 5.051, "b": 9.686, "c": 9.773, "beta": 103.14}, "sites": [["N", "2a", 0.1673, -0.0002, 0.2549], ["H", "2a", 0.0512, 0.9467, 0.0423], ["H", "2a", 0.3336, 0.6543, 0.2695], ["H", "2a", 0.2033, 0.3439, 0.2119], ["H", "2a", 0.1851, 0.105, 0.7632], ["H", "2a", 0.3359, 0.9458, 0.2434], ["H", "2a", 0.1944, 0.6393, 0.3974], ["H", "2a", 0.3531, 0.9603, 0.6299], ["H", "2a", 0.3925, 0.2254, 0.1322], ["H", "2a", 0.4159, 0.0199, 0.8637], ["H", "2a", 0.4664, 0.1338, 0.3644], ["H", "2a", 0.4718, 0.3739, 0.463], ["Cu", "2a", 0.0132, 0.891, 0.3932], ["C", "2a", 0.0331, 0.5029, 0.8806], ["C", "2a", 0.0916, 0.1887, 0.4141], ["C", "2a", 0.2217, 0.2361, 0.1826], ["C", "2a", 0.2529, 0.1391, 0.3087], ["C", "2a", 0.3034, 0.4398, 0.8712], ["O", "2a", 0.0946, 0.6168, 0.5599], ["O", "2a", 0.1692, 0.3045, 0.4721], ["O", "2a", 0.1678, 0.6741, 0.3014], ["O", "2a", 0.3163, 0.3812, 0.7555], ["O", "2a", 0.3534, 0.9189, 0.5367], ["O", "2a", 0.3589, 0.0582, 0.7683], ["O", "2a", 0.5, 0.4494, 0.9728], ["S", "2a", 0.0949, 0.6836, 0.9341]], "relaxed_in": "r²SCAN+rVV10", "starting_structure": "a measured one from the Crystallography Open Database"}, "values": {"filled_shells": {"N 2p": {"electrons_per_atom": 3.7, "centre_eV": -5.92, "lower_mark_eV": -9.2, "upper_mark_eV": -1.8}, "H 1s": {"electrons_per_atom": 0.5, "centre_eV": -7.05, "lower_mark_eV": -9.6, "upper_mark_eV": -3.5}, "Cu 3d": {"electrons_per_atom": 9.2, "centre_eV": -2.07, "lower_mark_eV": -4.5, "upper_mark_eV": -0.6}, "C 2p": {"electrons_per_atom": 2.3, "centre_eV": -6.15, "lower_mark_eV": -9.6, "upper_mark_eV": -2.8}, "O 2p": {"electrons_per_atom": 4.9, "centre_eV": -4.49, "lower_mark_eV": -8.5, "upper_mark_eV": -1.7}, "S 3p": {"electrons_per_atom": 4.0, "centre_eV": -2.35, "lower_mark_eV": -6.2, "upper_mark_eV": -0.2}}, "shares_within_0.3_eV_of_the_valence_band_top_percent": {"S 3p": 36, "Cu 3d": 34, "O 2p": 17, "C 2p": 3, "H 1s": 3, "N 2p": 2, "the rest": 3}, "shares_within_0.3_eV_of_the_conduction_band_bottom_percent": {"Cu 3d": 63, "O 2p": 18, "N 2p": 9, "C 2p": 2, "H 1s": 1, "S 3p": 1, "the rest": 6}, "shares_of_the_highest_filled_state_percent": {"S 3p": 49, "Cu 3d": 22, "O 2p": 15, "C 2p": 4, "H 1s": 4, "N 2p": 3, "the rest": 3}, "shares_of_the_lowest_empty_state_percent": {"Cu 3d": 64, "O 2p": 18, "N 2p": 8, "C 2p": 2, "H 1s": 1, "S 3p": 1, "the rest": 6}}, "ground_state": {"method": "r²SCAN+rVV10", "program": "our DFT code", "energy_above_hull_meV_per_atom": 146, "magnetic_order": "antiferromagnetic"}, "run_times": {"this_property": ["Our DFT code, r²SCAN+rVV10 single point with density of states (104 atoms, 3×3×3 k-mesh, 6×6×6 k-mesh for the density of states, spin-polarised): 11 min on 16 vCPUs (AMD EPYC)."]}}